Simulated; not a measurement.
{"formula": "Zr3TiBi2", "space_group": "Immm", "property": "plasma frequency and Fermi velocity", "method": {"name": "r²SCAN", "program": "The DFT code and BoltzTraP2 26.3.1", "known_error": "In our tests on 28 metals, its plasma frequencies missed the measured ones by 13% in the median and were mostly too high, most of all in the magnets Fe and FeSn, at 1.7 and 2.6 times the measured."}, "notes": ["BoltzTraP2 interpolated the bands from 4730 irreducible k-points. The sums over the Fermi surface are at 300 K, without spin–orbit coupling. The plasma frequency is Drude's, unscreened. All electrons are taken to have one mean free path λ, which isn't calculated. Correlations that make electrons heavier are left out.", "These are the figures of the magnetic order that is given, and can change much with that order."], "caution": "The crystal's structure or ground state is in some doubt; see the notes after the results.", "structure": {"cell": {"a": 4.018, "b": 4.333, "c": 15.803}, "sites": [["Zr", "2a", 0, 0, 0], ["Zr", "4j", 0.5, 0, 0.1728], ["Ti", "2c", 0.5, 0.5, 0], ["Bi", "4j", 0.5, 0, 0.3627]], "relaxed_in": "r²SCAN", "starting_structure": "a calculated one from the Alexandria database"}, "values": {"plasma_frequency_eV": 2.23, "rms_fermi_velocity_1e5_m_per_s": 3.34, "resistivity_times_mean_free_path_1e-16_ohm_m2": 35.3, "lowest_plasma_frequency_eV": 2.2, "highest_plasma_frequency_eV": 2.27, "resistivity_times_mean_free_path_along_best_axis_1e-16_ohm_m2": 33.4, "resistivity_times_mean_free_path_along_worst_axis_1e-16_ohm_m2": 37.4}, "ground_state": {"method": "r²SCAN", "program": "dft", "energy_above_hull_meV_per_atom": 0, "magnetic_order": "antiferromagnetic"}, "notes_on_the_results": {"notes": ["The plasma frequency is 2.27 eV along b, 2.21 along a and 2.20 along c, with a root mean square of 2.23. On their own k-mesh, these sums have 0.39 states per eV and atom at the Fermi level.", "The resistivity times λ is 33.4 × 10⁻¹⁶ Ω m² along b, 35.2 along c and 37.4 along a, with a harmonic mean of 35.3.", "The remaining notes are on the crystal's structure and ground state.", "Only some starts reach its moments, and DFT often gives such a metal moments that the real one lacks, so this one's may not be real.", "In its magnetic order, a distortion strains the crystal by up to 0.2% and shifts atoms by up to 0.02 Å, which is averaged out in the structure that is given."]}, "run_times": {"this_property": ["r²SCAN single point with band energies, 15 runs (12 atoms, 360 k-points, spin-polarised): from 44 s (bands at 214 k-points) to 2.1 min (bands at 797 k-points) on 16 vCPUs (AMD EPYC), summing to 20 min.", "BoltzTraP2, band interpolation and Boltzmann transport, 4 runs (12 atoms): from 6 s (14 bands, 82 irreducible k-points) to 21 s (16 bands, 1,594 irreducible k-points) on 4 vCPUs (AMD EPYC), summing to 41 s.", "BoltzTraP2, band interpolation and Boltzmann transport (12 atoms, 16 bands, 4,730 irreducible k-points): 3.0 min on 32 vCPUs (AMD EPYC).", "Together these used 6.9 vCPU-hours."]}}